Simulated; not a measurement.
{"formula": "Ni3Cr2V(PO4)6", "space_group": "R3", "property": "Bader charges", "method": {"name": "r²SCAN+U (U = 2.4 eV on Ni, 1 eV on Cr and 1 eV on V), with Bader's analysis of the density", "program": "our DFT code", "known_error": "In our tests on over 100 crystals, our DFT code's and VASP's mean charges of an element differed by 0.01 e in the median, and by about 0.3 e at most, in perchlorates, where our DFT code's match a calculation with all the electrons."}, "notes": ["Sites are numbered by element in the order of the structure's list, and are given only where an element's atoms differ by 0.05 e or more.", "A Bader charge is not an oxidation state: in a salt it's usually smaller, and in an alloy it also counts how the atoms share the space.", "Our own script averages the atoms' charges, and gives any maximum of the density on a bond between two like atoms of a non-metal or metalloid to those atoms.", "Electrons between the atoms, as in an electride, count as an atom's unless the density has a maximum there.", "The remaining notes are on the crystal's structure and ground state.", "r²SCAN+U can choose the wrong magnetic order, or give one to a crystal that really has none."], "caution": "The crystal's structure or ground state is in some doubt; see the notes after the results.", "structure": {"cell": {"a": 8.517, "c": 19.822}, "sites": [["Ni", "3a", 0, 0, 0], ["Ni", "3a", 0, 0, 0.2152], ["Ni", "3a", 0, 0, 0.4987], ["Cr", "3a", 0, 0, 0.3598], ["Cr", "3a", 0, 0, 0.8559], ["V", "3a", 0, 0, 0.7087], ["P", "9b", -0.0029, 0.7013, 0.1069], ["P", "9b", 0.0346, 0.366, 0.2708], ["O", "9b", -0.0082, 0.7892, 0.1714], ["O", "9b", -0.0004, 0.8352, 0.7812], ["O", "9b", 0.0188, 0.1902, 0.6661], ["O", "9b", 0.0134, 0.1829, 0.292], ["O", "9b", 0.1433, 0.6892, 0.7108], ["O", "9b", 0.1477, 0.4528, 0.2104], ["O", "9b", 0.1639, 0.6762, 0.0944], ["O", "9b", 0.1661, 0.4868, 0.5934]], "relaxed_in": "r²SCAN+U (U = 2.4 eV on Ni, 1 eV on Cr and 1 eV on V)", "starting_structure": "a calculated one from the Materials Project"}, "values": {"mean_charges_e": {"Ni": 1.51, "Cr": 2.01, "V": 2.42, "P": 3.89, "O": -1.43}, "charges_of_unlike_sites_e": {"O1": -1.47, "O2": -1.4, "O3": -1.26, "O4": -1.47, "O5": -1.46, "O6": -1.47, "O7": -1.43, "O8": -1.47}, "mean_basin_volumes_Å3": {"Ni": 8.3, "Cr": 8.5, "V": 6.4, "P": 2.9, "O": 14.4}}, "ground_state": {"method": "r²SCAN+U", "program": "our DFT code", "energy_above_hull_meV_per_atom": 114, "magnetic_order": "ferrimagnetic", "kind_of_order_is_decided_in_this_method": false}, "notes_on_the_results": {"notes": ["The remaining notes are on the crystal's structure and ground state.", "The magnetic order is undecided, since the lowest states are too close to rank with confidence.", "The ground state's Fermi level lies less than 0.1 eV below a gap of about 1.2 eV, with 1 hole between them for every 36 atoms.", "The crystal comes out as a metal with its U, which suits insulators: a U favours moments, and an order of charges or orbitals that would open a gap can be missed."]}, "run_times": {"this_property": ["Our DFT code, r²SCAN+U single point with Bader charges (36 atoms, 6×6×6 k-mesh, spin-polarised): 2.5 min on 16 vCPUs (AMD EPYC)."]}}